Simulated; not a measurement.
{"formula": "La2MgRhO6", "space_group": "P-1", "property": "Bader charges", "method": {"name": "r²SCAN, with Bader's analysis of the density", "program": "our DFT code", "known_error": "In our tests on over 100 crystals, our DFT code's and VASP's mean charges of an element differed by 0.01 e in the median, and by about 0.3 e at most, in perchlorates, where our DFT code's match a calculation with all the electrons."}, "notes": ["A Bader charge is not an oxidation state: in a salt it's usually smaller, and in an alloy it also counts how the atoms share the space.", "Our own script averages the atoms' charges, and gives any maximum of the density on a bond between two like atoms of a non-metal or metalloid to those atoms.", "Electrons between the atoms, as in an electride, count as an atom's unless the density has a maximum there.", "The remaining notes are on the crystal's structure and ground state.", "Without a U, r²SCAN can turn an insulating oxide or halide with moments into a metal.", "r²SCAN can give a metal moments that are too large, or that the real one lacks, and can choose the wrong order."], "caution": "The crystal's structure or ground state is in some doubt; see the notes after the results.", "values": {"mean_charges_e": {"La": 2.15, "Mg": 1.75, "Rh": 1.59, "O": -1.27}, "mean_basin_volumes_Å3": {"La": 17.6, "Mg": 4.3, "Rh": 10.3, "O": 12.0}}, "structure": {"cell": {"a": 5.495, "b": 5.516, "c": 5.531, "alpha": 60.91, "beta": 61.45, "gamma": 61.6}, "sites": [["La", "2i", 0.2456, 0.2501, 0.2559], ["Mg", "1a", 0, 0, 0], ["Rh", "1h", 0.5, 0.5, 0.5], ["O", "2i", 0.1866, 0.3204, 0.7232], ["O", "2i", 0.2313, 0.8148, 0.6813], ["O", "2i", 0.3337, 0.7468, 0.1733]], "relaxed_in": "r²SCAN", "starting_structure": "a calculated one from the Alexandria database"}, "ground_state": {"method": "r²SCAN", "program": "our DFT code", "energy_above_hull_meV_per_atom": 9, "magnetic_order": "ferromagnetic"}, "notes_on_the_results": {"notes": ["The remaining notes are on the crystal's structure and ground state.", "The crystal's relaxation began in space group R-3 with 10 atoms in the primitive cell, and didn't keep that symmetry.", "The crystal lies 9 meV per atom above another structure of this formula, a measured one (COD 1521886) in space group P2_1/c.", "The ground state leaves out spin–orbit coupling, which is strong on Rh, and can change or remove the moments, and with them the order and any gap."]}, "run_times": {"this_property": ["Our DFT code, r²SCAN single point with Bader charges (20 atoms, 392 k-points, spin-polarised): 2.1 min on 16 vCPUs (AMD EPYC)."]}}